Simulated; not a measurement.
{"formula": "K3Tl2AgCl6", "space_group": "C2/m", "property": "electric field gradients and quadrupole couplings", "method": {"name": "r²SCAN+rVV10", "program": "dft", "known_error": "In our tests on 74 crystals, 83 quadrupole couplings of various elements lay typically 10% from the measured ones, and within 25% four times in five, though small ones can be far off."}, "notes": ["The gradients are for atoms at rest. Vzz is the tensor's principal value of largest size. A coupling is the size of eQVzz/h, for the isotope's tabulated quadrupole moment Q (Stone, IAEA, INDC(NDS)-0833, 2021). A site's number counts its element's sites in the structure's order.", "Spin–orbit coupling is left out, which can move the gradients at and beside Tl. In our tests it moved some heavy elements' by next to nothing, and Bi's in Bi₂Se₃ by over half.", "We haven't compared a gradient at Tl with measurement, so the known error doesn't cover it.", "The remaining notes are on the crystal's structure and ground state.", "r²SCAN+rVV10 puts Cu's and Ag's filled d levels too high, so such a compound's gap is typically 1 to 2 eV too narrow, and can close.", "With spin–orbit coupling a gap in r²SCAN+rVV10 is usually too narrow, so it needn't be nearer the real one than the gap without."], "structure": {"cell": {"a": 7.623, "b": 13.185, "c": 7.4, "beta": 110.04}, "sites": [["K", "2a", 0, 0, 0], ["K", "4g", 0, 0.3276, 0], ["Tl", "4h", 0, 0.1652, 0.5], ["Ag", "2d", 0, 0.5, 0.5], ["Cl", "4i", 0.282, 0, 0.7383], ["Cl", "8j", 0.2641, 0.1544, 0.255]], "relaxed_in": "r²SCAN+rVV10", "starting_structure": "a calculated one from the Alexandria database"}, "values": {"sites": {"K1": {"Vzz_1e21_V_per_m2": 2.12, "asymmetry": 0.63, "isotope": "39K", "quadrupole_coupling_size_MHz": 3.09, "highest_NQR_line_MHz": 1.65}, "K2": {"Vzz_1e21_V_per_m2": -0.86, "asymmetry": 0.75, "isotope": "39K", "quadrupole_coupling_size_MHz": 1.25, "highest_NQR_line_MHz": 0.681}, "Tl": {"Vzz_1e21_V_per_m2": 2.9, "asymmetry": 0.32}, "Ag": {"Vzz_1e21_V_per_m2": -2.13, "asymmetry": 0.15}, "Cl1": {"Vzz_1e21_V_per_m2": 3.15, "asymmetry": 0.21, "Vzz_axis": "towards a neighbouring Ag", "isotope": "35Cl", "quadrupole_coupling_size_MHz": 6.22, "highest_NQR_line_MHz": 3.13}, "Cl2": {"Vzz_1e21_V_per_m2": 2.08, "asymmetry": 0.16, "Vzz_axis": "along its bonds to Ag and K", "isotope": "35Cl", "quadrupole_coupling_size_MHz": 4.12, "highest_NQR_line_MHz": 2.07}}}, "ground_state": {"method": "r²SCAN+rVV10", "program": "dft", "energy_above_hull_meV_per_atom": 47, "magnetic_order": "none"}, "notes_on_the_results": {"notes": ["By Löwdin's projections, Cl1's p orbital along the axis of Vzz holds 1.88 electrons, and the two across it 1.88 each on average; Cl2's p orbital along the axis of Vzz holds 1.89 electrons, and the two across it 1.88 each on average. These counts move charge from anions to cations, so they compare only between sites with like neighbours, and to about 0.03 electron. In our tests an imbalance of under 0.2 electron followed the gradient poorly."]}, "run_times": {"this_property": ["r²SCAN+rVV10 single point with electric field gradients (12 atoms, 5×5×5 k-mesh): 17 s on 16 vCPUs (Intel Xeon).", "r²SCAN+rVV10 single point (12 atoms, 5×5×5 k-mesh): 13 s on 16 vCPUs (Intel Xeon).", "Together these used 8.0 vCPU-minutes."]}}